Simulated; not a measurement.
{"series": "Crystals in P6/mmm with 1 La and 2 X in the primitive cell: Hall coefficients", "what_changes": "the element X, and at times its site or the structure's type", "about": "These values are gathered from the members' own records, and the series may have further members that aren't given here. A pair of members is compared in the methods that have both. The methods disagree on it if two put it in opposite orders, each by more than any stated margin, and it's otherwise too close to tell if one is within that margin. Signs are counted likewise. A percentage is null where the mean size is within the margin. Agreement between methods doesn't show that they're right.", "quantities": [{"quantity": "the mean weak-field Hall coefficient at 295 K, for equal mean free paths, in 1e-10 m³/C", "methods_and_checks": ["Plane-wave PAW DFT, on perfect crystals at zero pressure, some of which may really be disordered, or stable only at another pressure or temperature. The main method is r²SCAN. Every method takes the main one's 0 K lattice. The transport is semiclassical, and the scattering isn't calculated: all states are assumed to have equal paths. The mean is a third of the Hall tensor's trace, and is negative for electrons. Our Hall coefficients missed their lab check, which was fixed beforehand for equal paths. In 15 nonmagnetic compounds at room temperature, two of them silicides and none an aluminide, the main method's differed from the measured ones by a median 59%, with one sign wrong, and 5 of 14 elements' signs were wrong too. For equal times the compounds' differed by 57%, with no sign wrong. With the phonons' own scattering they differed by 39%, with no sign wrong, in the 14 that gave a value. Most of the measurements are of films or were read off figures, and three doubtful ones were left out. Other studies of three of our worst misses, which we looked for only afterwards, differ from those used by up to tenfold and lie nearer to ours, so these figures may overstate our errors up to twofold."], "members": [{"member": "LaCu2 (P6/mmm)", "note": "The mean Hall coefficient's sign depends on the scattering: r²SCAN's for equal paths is the opposite of that for equal times and the phonons' own scattering in r²SCAN, PBEsol and RPBE, and so may be wrong. In r²SCAN its bands' parts of the mean Hall coefficient for equal paths nearly cancel, so unequal scattering could change even its sign.", "r²SCAN": 0.202, "PBEsol": 0.228, "LAK": 0.165, "HSE06": 0.065, "r²SCAN with spin–orbit coupling": 0.195}, {"member": "LaGa2 (P6/mmm)", "note": "Its lattice has imaginary harmonic phonons at 295 K in RPBE, of up to 1.6i meV. Whether the real crystal keeps this structure wasn't calculated. In RPBE the program warned that its phonons hadn't converged with their meshes. For a field along at least one axis, the Hall coefficient's sign depends on the scattering. In r²SCAN its bands' parts of the mean Hall coefficient for equal paths nearly cancel, so unequal scattering could change even its sign.", "r²SCAN": 0.386, "PBEsol": 0.406, "LAK": 0.236, "HSE06": 0.152, "r²SCAN with spin–orbit coupling": 0.378}, {"member": "LaAu2 (P6/mmm)", "note": "Its lattice has imaginary harmonic phonons at 295 K in PBEsol, of up to 3.2i meV. Whether the real crystal keeps this structure wasn't calculated. In PBEsol the program warned that its phonons hadn't converged with their meshes. In r²SCAN its bands' parts of the mean Hall coefficient for equal paths nearly cancel, so unequal scattering could change even its sign.", "r²SCAN": 0.876, "PBEsol": 0.858, "LAK": 0.754, "HSE06": 0.745, "r²SCAN with spin–orbit coupling": 1.35}], "agreement": {"margin": 0.05, "all methods": {"on_each_member's_sign": {"agree": 3, "disagree": 0}, "on_each_pair's_order": {"agree": 3, "disagree": 0}}, "PBEsol against r²SCAN": {"on_each_member's_sign": {"agree": 3, "disagree": 0}, "on_each_pair's_order": {"agree": 3, "disagree": 0}, "mean_difference": 0.00933, "mean_absolute_difference_as_percent_of_the_mean_size": 4.4, "mean_absolute_difference_in_changes_between_members_as_percent_of_their_mean_size": 6.5}, "LAK against r²SCAN": {"on_each_member's_sign": {"agree": 3, "disagree": 0}, "on_each_pair's_order": {"agree": 3, "disagree": 0}, "mean_difference": -0.103, "mean_absolute_difference_as_percent_of_the_mean_size": 21.1, "mean_absolute_difference_in_changes_between_members_as_percent_of_their_mean_size": 16.8}, "HSE06 against r²SCAN": {"on_each_member's_sign": {"agree": 3, "disagree": 0}, "on_each_pair's_order": {"agree": 3, "disagree": 0}, "mean_difference": -0.167, "mean_absolute_difference_as_percent_of_the_mean_size": 34.3, "mean_absolute_difference_in_changes_between_members_as_percent_of_their_mean_size": 15.3}, "r²SCAN with spin–orbit coupling against r²SCAN": {"on_each_member's_sign": {"agree": 3, "disagree": 0}, "on_each_pair's_order": {"agree": 3, "disagree": 0}, "mean_difference": 0.153, "mean_absolute_difference_as_percent_of_the_mean_size": 33.4, "mean_absolute_difference_in_changes_between_members_as_percent_of_their_mean_size": 71.5}}}, {"quantity": "the mean weak-field Hall coefficient at 295 K, for equal relaxation times, in 1e-10 m³/C", "methods_and_checks": ["Plane-wave PAW DFT, on perfect crystals at zero pressure, some of which may really be disordered, or stable only at another pressure or temperature. The main method is r²SCAN. Every method takes the main one's 0 K lattice. The transport is semiclassical, and the scattering isn't calculated: all states are assumed to have equal times. The mean is a third of the Hall tensor's trace, and is negative for electrons. Our Hall coefficients missed their lab check, which was fixed beforehand for equal paths. In 15 nonmagnetic compounds at room temperature, two of them silicides and none an aluminide, the main method's differed from the measured ones by a median 59%, with one sign wrong, and 5 of 14 elements' signs were wrong too. For equal times the compounds' differed by 57%, with no sign wrong. With the phonons' own scattering they differed by 39%, with no sign wrong, in the 14 that gave a value. Most of the measurements are of films or were read off figures, and three doubtful ones were left out. Other studies of three of our worst misses, which we looked for only afterwards, differ from those used by up to tenfold and lie nearer to ours, so these figures may overstate our errors up to twofold."], "members": [{"member": "LaCu2 (P6/mmm)", "note": "The mean Hall coefficient's sign depends on the scattering: r²SCAN's for equal paths is the opposite of that for equal times and the phonons' own scattering in r²SCAN, PBEsol and RPBE, and so may be wrong. In r²SCAN its bands' parts of the mean Hall coefficient for equal paths nearly cancel, so unequal scattering could change even its sign.", "r²SCAN": -0.93, "PBEsol": -0.905, "LAK": -0.945, "HSE06": -1.12, "r²SCAN with spin–orbit coupling": -0.977}, {"member": "LaGa2 (P6/mmm)", "note": "Its lattice has imaginary harmonic phonons at 295 K in RPBE, of up to 1.6i meV. Whether the real crystal keeps this structure wasn't calculated. In RPBE the program warned that its phonons hadn't converged with their meshes. For a field along at least one axis, the Hall coefficient's sign depends on the scattering. In r²SCAN its bands' parts of the mean Hall coefficient for equal paths nearly cancel, so unequal scattering could change even its sign.", "r²SCAN": 2.95, "PBEsol": 2.96, "LAK": 2.92, "HSE06": 2.77, "r²SCAN with spin–orbit coupling": 2.83}, {"member": "LaAu2 (P6/mmm)", "note": "Its lattice has imaginary harmonic phonons at 295 K in PBEsol, of up to 3.2i meV. Whether the real crystal keeps this structure wasn't calculated. In PBEsol the program warned that its phonons hadn't converged with their meshes. In r²SCAN its bands' parts of the mean Hall coefficient for equal paths nearly cancel, so unequal scattering could change even its sign.", "r²SCAN": 0.394, "PBEsol": 0.25, "LAK": 0.493, "HSE06": 0.199, "r²SCAN with spin–orbit coupling": 2.23}], "agreement": {"margin": 0.05, "all methods": {"on_each_member's_sign": {"agree": 3, "disagree": 0}, "on_each_pair's_order": {"agree": 3, "disagree": 0}}, "PBEsol against r²SCAN": {"on_each_member's_sign": {"agree": 3, "disagree": 0}, "on_each_pair's_order": {"agree": 3, "disagree": 0}, "mean_difference": -0.0363, "mean_absolute_difference_as_percent_of_the_mean_size": 4.2, "mean_absolute_difference_in_changes_between_members_as_percent_of_their_mean_size": 4.4}, "LAK against r²SCAN": {"on_each_member's_sign": {"agree": 3, "disagree": 0}, "on_each_pair's_order": {"agree": 3, "disagree": 0}, "mean_difference": 0.018, "mean_absolute_difference_as_percent_of_the_mean_size": 3.4, "mean_absolute_difference_in_changes_between_members_as_percent_of_their_mean_size": 3.3}, "HSE06 against r²SCAN": {"on_each_member's_sign": {"agree": 3, "disagree": 0}, "on_each_pair's_order": {"agree": 3, "disagree": 0}, "mean_difference": -0.188, "mean_absolute_difference_as_percent_of_the_mean_size": 13.2, "mean_absolute_difference_in_changes_between_members_as_percent_of_their_mean_size": 0.4}, "r²SCAN with spin–orbit coupling against r²SCAN": {"on_each_member's_sign": {"agree": 3, "disagree": 0}, "on_each_pair's_order": {"agree": 3, "disagree": 0}, "mean_difference": 0.556, "mean_absolute_difference_as_percent_of_the_mean_size": 46.9, "mean_absolute_difference_in_changes_between_members_as_percent_of_their_mean_size": 50.4}}}, {"quantity": "the mean weak-field Hall coefficient at 295 K, for the phonons' own scattering, in 1e-10 m³/C", "methods_and_checks": ["Plane-wave PAW DFT, on perfect crystals at zero pressure, some of which may really be disordered, or stable only at another pressure or temperature. The main method is r²SCAN. The linearised Boltzmann equation was solved at 295 K, at each functional's own 0 K lattice and without spin–orbit coupling, with harmonic phonons and their couplings from density-functional perturbation theory. It leaves out thermal expansion, anharmonicity, defects and all other scattering. The mean is a third of the Hall tensor's trace, and is negative for electrons. Our Hall coefficients missed their lab check, which was fixed beforehand for equal paths. In 15 nonmagnetic compounds at room temperature, two of them silicides and none an aluminide, the main method's differed from the measured ones by a median 59%, with one sign wrong, and 5 of 14 elements' signs were wrong too. For equal times the compounds' differed by 57%, with no sign wrong. With the phonons' own scattering they differed by 39%, with no sign wrong, in the 14 that gave a value. Most of the measurements are of films or were read off figures, and three doubtful ones were left out. Other studies of three of our worst misses, which we looked for only afterwards, differ from those used by up to tenfold and lie nearer to ours, so these figures may overstate our errors up to twofold."], "members": [{"member": "LaCu2 (P6/mmm)", "r²SCAN": -0.644, "PBEsol": -0.819, "RPBE": -0.595}, {"member": "LaGa2 (P6/mmm)", "note": "Its lattice has imaginary harmonic phonons at 295 K in RPBE, of up to 1.6i meV. Whether the real crystal keeps this structure wasn't calculated. In RPBE the program warned that its phonons hadn't converged with their meshes. In r²SCAN and PBEsol the program warned that its phonons hadn't converged with their meshes. There's no value in RPBE.", "r²SCAN": 5.62, "PBEsol": 6.02}, {"member": "LaAu2 (P6/mmm)", "note": "Its lattice has imaginary harmonic phonons at 295 K in PBEsol, of up to 3.2i meV. Whether the real crystal keeps this structure wasn't calculated. In PBEsol the program warned that its phonons hadn't converged with their meshes. In r²SCAN and RPBE the program warned that its phonons hadn't converged with their meshes. There's no value in PBEsol.", "r²SCAN": 0.269, "RPBE": 0.322}], "agreement": {"margin": 0.05, "all methods": {"on_each_member's_sign": {"agree": 3, "disagree": 0}, "on_each_pair's_order": {"agree": 2, "disagree": 0}}, "PBEsol against r²SCAN": {"on_each_member's_sign": {"agree": 2, "disagree": 0}, "on_each_pair's_order": {"agree": 1, "disagree": 0}, "mean_difference": 0.112, "mean_absolute_difference_as_percent_of_the_mean_size": 9.2, "mean_absolute_difference_in_changes_between_members_as_percent_of_their_mean_size": 9.2}, "RPBE against r²SCAN": {"on_each_member's_sign": {"agree": 2, "disagree": 0}, "on_each_pair's_order": {"agree": 1, "disagree": 0}, "mean_difference": 0.051, "mean_absolute_difference_as_percent_of_the_mean_size": 11.2, "mean_absolute_difference_in_changes_between_members_as_percent_of_their_mean_size": 0.4}}}, {"quantity": "the transverse magnetoresistance at 295 K, in 10 T and for a path of 10 nm, in %", "methods_and_checks": ["Plane-wave PAW DFT, on perfect crystals at zero pressure, some of which may really be disordered, or stable only at another pressure or temperature. The main method is r²SCAN. Every method takes the main one's 0 K lattice. The transport is semiclassical, and the scattering isn't calculated: all states are assumed to have equal paths. It's a mean over three axes at right angles, and has no lab check."], "members": [{"member": "LaCu2 (P6/mmm)", "r²SCAN": 0.9, "PBEsol": 0.94, "LAK": 0.9, "HSE06": 1.0, "r²SCAN with spin–orbit coupling": 0.88}, {"member": "LaGa2 (P6/mmm)", "note": "Its lattice has imaginary harmonic phonons at 295 K in RPBE, of up to 1.6i meV. Whether the real crystal keeps this structure wasn't calculated. In RPBE the program warned that its phonons hadn't converged with their meshes.", "r²SCAN": 0.66, "PBEsol": 0.63, "LAK": 0.67, "HSE06": 0.66, "r²SCAN with spin–orbit coupling": 0.65}, {"member": "LaAu2 (P6/mmm)", "note": "Its lattice has imaginary harmonic phonons at 295 K in PBEsol, of up to 3.2i meV. Whether the real crystal keeps this structure wasn't calculated. In PBEsol the program warned that its phonons hadn't converged with their meshes.", "r²SCAN": 1.0, "PBEsol": 1.0, "LAK": 1.1, "HSE06": 1.0, "r²SCAN with spin–orbit coupling": 0.98}], "agreement": {"margin": 0.01, "all methods": {"on_each_member's_sign": {"agree": 3, "disagree": 0}, "on_each_pair's_order": {"agree": 2, "disagree": 0, "too_close_to_tell": 1}}, "PBEsol against r²SCAN": {"on_each_member's_sign": {"agree": 3, "disagree": 0}, "on_each_pair's_order": {"agree": 3, "disagree": 0}, "mean_difference": 0.00333, "mean_absolute_difference_as_percent_of_the_mean_size": 2.7, "mean_absolute_difference_in_changes_between_members_as_percent_of_their_mean_size": 20.6}, "LAK against r²SCAN": {"on_each_member's_sign": {"agree": 3, "disagree": 0}, "on_each_pair's_order": {"agree": 3, "disagree": 0}, "mean_difference": 0.0367, "mean_absolute_difference_as_percent_of_the_mean_size": 4.3, "mean_absolute_difference_in_changes_between_members_as_percent_of_their_mean_size": 29.4}, "HSE06 against r²SCAN": {"on_each_member's_sign": {"agree": 3, "disagree": 0}, "on_each_pair's_order": {"agree": 2, "disagree": 0, "too_close_to_tell": 1}, "mean_difference": 0.0333, "mean_absolute_difference_as_percent_of_the_mean_size": 3.9, "mean_absolute_difference_in_changes_between_members_as_percent_of_their_mean_size": 29.4}, "r²SCAN with spin–orbit coupling against r²SCAN": {"on_each_member's_sign": {"agree": 3, "disagree": 0}, "on_each_pair's_order": {"agree": 3, "disagree": 0}, "mean_difference": -0.0167, "mean_absolute_difference_as_percent_of_the_mean_size": 2.0, "mean_absolute_difference_in_changes_between_members_as_percent_of_their_mean_size": 2.9}}}]}